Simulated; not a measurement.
{"formula": "KMgVF6", "space_group": "Imma", "property": "refractive index and optical absorption", "method": {"name": "r²SCAN+U by independent particles, moved to HSE06's gap, without excitons, local fields, phonons or spin–orbit coupling", "program": "dft", "known_error": "We have no test on magnets, and in our tests on 54 other crystals with direct gaps over 1.2 eV, it missed the refractive index measured below the gap by 3% on average."}, "notes": ["In a magnet one shift for all transitions is crude, and those within an ion's own shell, which colour many such crystals, are missing.", "The onsets share the error of HSE06's gap. In our tests on 44 magnetic insulators of 3d metals, HSE06 missed the measured gap, mostly an edge of absorption, by 0.7 eV on average, and was usually too wide.", "Coordinates of k are in the reciprocal axes of the conventional cell.", "The remaining notes are on the crystal's structure and ground state.", "In our tests on five chlorides and bromides, the gap in r²SCAN with a U was up to 1.5 eV too narrow. We have tested no fluoride, whose gap may be several eV too narrow.", "r²SCAN+U can choose the wrong magnetic order, or give one to a crystal that really has none."], "caution": "Some of these results are doubtful; see the notes after them.", "structure": {"cell": {"a": 7.136, "b": 7.386, "c": 10.259}, "sites": [["K", "4e", 0, 0.25, 0.5866], ["Mg", "4c", 0.25, 0.25, 0.25], ["V", "4a", 0, 0, 0], ["F", "4e", 0, 0.25, 0.3215], ["F", "4e", 0, 0.25, 0.928], ["F", "16j", 0.1941, 0.0556, 0.1218]], "relaxed_in": "r²SCAN+U (U = 1 eV on V)", "starting_structure": "a calculated one from the Alexandria database"}, "values": {"refractive_index_at_long_wavelengths": 1.4, "electronic_permittivity": 1.97, "refractive_index_at_589_nm": 1.41, "refractive_index_at_589_nm_by_polarisation": {"along a": 1.42, "along b": 1.4, "along c": 1.42}, "birefringence_at_long_wavelengths": 0.024, "birefringence_at_589_nm": 0.025, "abbe_number": 77, "onset_of_direct_absorption_at_1_per_μm_eV": 6.37, "onset_above_band_gap_eV": 2.62, "onset_of_direct_absorption_at_10_per_μm_eV": 6.42, "direct_absorption_at_589_nm_per_μm": 0, "efficiency_of_an_ideal_solar_cell_0.5_μm_thick_by_direct_absorption_percent": 0.0}, "ground_state": {"method": "r²SCAN+U", "program": "dft", "energy_above_hull_meV_per_atom": 31, "magnetic_order": "antiferromagnetic"}, "notes_on_the_results": {"notes": ["Every transition is moved up by 1.83 eV, which makes the least direct gap 3.75 eV, as in HSE06. That is also its band gap.", "The transition across r²SCAN+U's least direct gap, at the zone-boundary point k = (0, 0, 1), is forbidden or nearly so: its Kane energy 2|p|²/m is under 0.01 eV. No transition at that point up to 3.0 eV higher has a mean Kane energy of 1 eV.", "Direct absorption that is under 1 per μm, but can still matter in a thick piece, begins at the least direct gap of 3.75 eV.", "Some polarisation reaches 1 per μm at 5.07 eV, but from 5.14 to 6.15 eV none does, and only at 6.85 eV do they all. By axis, it is first reached at 6.85 eV along a, 5.07 eV along b and 6.83 eV along c. In between, the strongest absorption falls back to 0.00 per μm, at 5.29 eV.", "Up to 11 eV, the mean ε₂, smoothed by 0.1 eV, has peaks of 0.31 at 7.2 eV, 0.56 at 8.2 eV and 1.7 at 10.3 eV.", "A weaker band lies below the main absorption, and the onset at 1 per μm may be either's."]}, "run_times": {"this_property": ["HSE06 single point with band energies (18 atoms, 3×3×3 k-mesh, bands at 5 k-points, spin-polarised): 34 s on 16 vCPUs (AMD EPYC).", "r²SCAN+U single point with independent-particle optics (18 atoms, 144 k-points, 72-point k-mesh for the optics, 141 bands, k·p interpolation between the k-points, spin-polarised): 45 s on 16 vCPUs (Intel Xeon).", "r²SCAN+U single point with independent-particle optics (18 atoms, 144 k-points, 1 k-point for the optics, 37 empty bands, spin-polarised): 49 s on 16 vCPUs (Intel Xeon).", "Together these used 34 vCPU-minutes."]}}